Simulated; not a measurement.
{"formula": "NbFe6Ge6", "space_group": "P6/mmm", "property": "magnetocrystalline anisotropy and orbital moments", "method": {"name": "r²SCAN with spin–orbit coupling, in the projected form, by second variation, summed by tetrahedra, without the spins' canting", "program": "dft", "known_error": "On 20 ferromagnetic metals in our tests, given their measured structures and orders, it had the measured easy direction for 16 and the anisotropy constant within a factor of two for 10, but another order can reverse its sign. r²SCAN has no unique form for spins that can tilt. On 60 random magnets with small cells, in the DFT code but with smearing, older PAW data and coarser k-meshes, the spin–orbit part in its multicollinear form, which we trust less, differed from the projected form's by a median of 21%, and had the other sign for 6."}, "notes": ["The anisotropy is for 0 K, and includes the dipolar energy. We haven't tested the orbital moments against measurements.", "An element's sites are numbered as they come in the structure.", "The remaining notes are on the crystal's structure and ground state.", "r²SCAN puts the magnetic metals Cr, Fe and Co too low in energy beside many of their compounds, so one that has been made can seem unstable, most of all where that element is among its competing phases.", "r²SCAN can give a metal moments that are too large, or that the real one lacks, and can choose the wrong order."], "caution": "Some of these results are doubtful; see the notes after them.", "structure": {"cell": {"a": 5.017, "c": 8.115}, "sites": [["Nb", "1a", 0, 0, 0], ["Fe", "6i", 0.5, 0, 0.2497], ["Ge", "2c", "1/3", "2/3", 0], ["Ge", "2d", "1/3", "2/3", 0.5], ["Ge", "2e", 0, 0, 0.333]], "relaxed_in": "r²SCAN", "starting_structure": "a calculated one from the Materials Project"}, "values": {"anisotropy_constant_MJ_per_m3": -0.61, "anisotropy_energy_meV_per_magnetic_atom": -0.11, "easy_plane_at_right_angles_to": "c", "direction_is_clear_of_the_k_point_error": true, "orbital_moments_μB": {"spins along c": {"Fe": 0.06, "Ge3": -0.004}, "spins along a": {"Fe": 0.058, "Ge3": 0.002}}}, "ground_state": {"method": "r²SCAN", "program": "dft", "energy_above_hull_meV_per_atom": 11, "magnetic_order": "antiferromagnetic"}, "notes_on_the_results": {"notes": ["In the calculated order, spins are parallel out to 2.51 Å, and opposed in all of the Fe–Fe pairs at 4.06 Å and in none at 4.35 Å. The real crystal's pattern can be another.", "Spin–orbit coupling is added to the collinear state by second variation. In r²SCAN the spin moments within atomic spheres are Fe ±2.51 μB.", "The spins lie in the plane at right angles to c. Along c they cost 0.112 meV per magnetic atom more, so K = −0.61 MJ/m³, to within about 0.05 from the k-points and how they are summed.", "In meV per magnetic atom, the energy along a less that along c is made of +0.024 from spin–orbit coupling in second variation with smearing, −0.018 from removing the smearing and −0.118 from the dipolar fields between the atoms (without a sample's shape). Half the change in each element's spin–orbit energy is Nb −0.031, Fe +0.082, Ge −0.028. That splits what two elements cause together equally between them, and would add up to the first part if second order were exact. The shares leave out what removing the smearing adds, so they are at best a rough guide to which element causes the anisotropy.", "Orbital moments are means over a site's atoms, projected on orthogonalised (Löwdin) atomic orbitals, in second variation, and positive where parallel to the atom's spin.", "The elements' parts nearly cancel, so second variation may be far off a self-consistent result.", "The dipolar part is summed over the spin density of the run without spin–orbit coupling. It leaves out each atom's field on itself, taking an atom to be all the points that lie nearest to it. With touching spheres as the atoms, it would be −0.117 meV per magnetic atom, in place of −0.118.", "In its projected form, r²SCAN sees the spin density only along the direction that is being tested, so a tilt of the spins away from that direction has no exchange field. Symmetry lets the spins cant when they lie along some of these directions. The projected form leaves out the energy of that canting, which can exceed the whole anisotropy, and reverse its sign.", "The finest k-mesh has 8,640 points. The directions' energies are summed on it by tetrahedra, which have no smearing but converge more slowly with the k-mesh. The density, the spin and orbital moments and the elements' shares have a Gaussian smearing of 0.1 eV. The PAW data and the cutoff, of 561 eV, are the defaults of the DFT code."]}, "run_times": {"this_property": ["r²SCAN single point (13 atoms, 320 k-points, spin-polarised): 48 s on 4 vCPUs (Intel Xeon).", "NumPy and SciPy, dipolar sum over the spin density: 10 s on 4 vCPUs (Intel Xeon).", "r²SCAN single point with force-theorem magnetic anisotropy, continued from the converged state, 2 runs (13 atoms, 320 k-points, spin-polarised): 7.2 min (2,560-point k-mesh for the non-self-consistent bands) and 16 min (8,640-point k-mesh for the non-self-consistent bands) on 4 vCPUs (Intel Xeon).", "Together these used 95 vCPU-minutes."]}}